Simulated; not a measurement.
{"formula": "TlMnNpS4", "space_group": "P2_1/m", "property": "relaxed structure and formation energy", "method": {"name": "r²SCAN", "program": "dft", "known_error": "On compounds of Pa to Cm in our tests, with or without rVV10, it missed over 50 measured formation enthalpies by 0.07 to 0.08 eV per atom and 147 volumes by 2.2% on average."}, "notes": ["A learned potential took the relaxation's first steps, and DFT finished it. No distortion of lower symmetry was looked for, except any that an order of spins or orbitals brings, so the crystal may be unstable against one.", "The values with spin–orbit coupling rest on a further run, with no atom moved and the spins started along c. All the others leave it out. With Pa to Cm we haven't tested the coupling's effect on the formation energy against measurement, and it can differ much between functionals and between programs.", "The hull is built from a list of measured and predicted phases of these elements, in the same method. Most of those were relaxed by a learned potential and then loosely by DFT, which in a few left the potential's cell as it was.", "In our tests the cohesive energies of 22 transition metals missed by 0.4 eV per atom on average, and a compound carries its elements' errors in proportion.", "In our tests the cohesive energies of Th to Cm missed by up to 1 eV per atom.", "Without spin–orbit coupling, which lowers free atoms of Tl, Pb, Bi and Po, the cohesive energy is too high.", "A label such as S1 counts that element's sites, in the structure's order.", "Our list of phases has no other structure of this formula, so none was compared.", "A partly filled 5f shell has several states in r²SCAN, and a calculation can end in one that is up to 0.1 eV per atom above the lowest, with another gap and another ranking of the magnetic orders.", "The moments on neptunium are the spins alone, without the orbital moment, which opposes the spin and is usually as large or larger. The real moments on neptunium, and their order, may be quite different, or they may vanish.", "Neptunium has no stable isotope, so this crystal is radioactive.", "r²SCAN can give a metal moments that are too large, or that the real one lacks, and can choose the wrong order."], "caution": "Some of these results are doubtful; see the notes after them.", "structure": {"cell": {"a": 6.499, "b": 6.242, "c": 8.928, "beta": 109.41}, "sites": [["Tl", "2e", 0.2153, 0.25, 0.4384], ["Mn", "2e", 0.7213, 0.25, 0.8201], ["Np", "2e", 0.2641, 0.25, 0.9486], ["S", "2e", 0.9314, 0.25, 0.6655], ["S", "2e", 0.931, 0.25, 0.0763], ["S", "4f", 0.4772, 0.5085, 0.7902]], "relaxed_in": "r²SCAN", "before_relaxation": {"source": "a calculated one from the Alexandria database", "space_group": "P2_1/m", "cell": {"a": 6.47, "b": 6.246, "c": 8.873, "beta": 108.44}, "sites": [["Tl", "2e", 0.2218, 0.25, 0.4368], ["Mn", "2e", 0.7236, 0.25, 0.829], ["Np", "2e", 0.2679, 0.25, 0.947], ["S", "2e", 0.9343, 0.25, 0.6728], ["S", "2e", 0.9377, 0.25, 0.0793], ["S", "4f", 0.4813, 0.5113, 0.7954]]}}, "values": {"formation_energy_eV_per_atom": -1.153, "energy_above_hull_meV_per_atom": 99, "cohesive_energy_eV_per_atom": 4.22, "band_gap_eV": 0.0, "states_at_fermi_level_per_eV_per_atom": 0.16, "unenhanced_sommerfeld_coefficient_mJ_per_K2_per_mol_of_atoms": 0.37, "density_g_per_cm3": 6.07, "volume_Å3_per_atom": 24.4, "magnetic_order": "ferromagnetic", "kind_of_order_is_decided_in_this_method": false, "net_moment_μB_per_formula_unit": 7.0, "formation_energy_with_spin_orbit_eV_per_atom": -1.117, "band_gap_with_spin_orbit_eV": 0.0, "states_at_fermi_level_with_spin_orbit_per_eV_per_atom": 0.17, "dimensions_of_bonding": 3, "is_polar": false, "nearest_neighbours_Å": {"Mn–S": 2.22, "Np–S": 2.73, "Tl–S": 3.15}, "neighbours": {"Tl": "8 S at 3.15 to 3.63 Å", "Mn": "4 S (2 at 2.22 and 2 at 2.24 Å) and 1 Np at 3.33 Å [MnS₄ tetrahedron, angles 93 to 119°]", "Np": "8 S (6 at 2.73 to 2.82 and 2 at 3.35 Å) and 1 Mn at 3.33 Å", "S1": "1 Mn at 2.24 Å, 1 Np at 2.73 Å and 3 Tl (1 at 3.16 and 2 at 3.30 Å)", "S2": "1 Mn at 2.24 Å, 3 Np (1 at 2.76 and 2 at 3.35 Å) and 1 Tl at 3.15 Å", "S3": "1 Mn at 2.22 Å, 2 Np at 2.80 and 2.82 Å and 2 Tl at 3.44 and 3.63 Å"}, "shortest_distances_of_other_pairs_Å": {"Tl–Mn": 3.87}, "lowest_mixture_of_other_formulas": [{"formula": "Tl2NpS3", "space_group": "Fddd", "share_of_atoms": 0.429, "formation_energy_eV_per_atom": -1.207, "structure_is_from": "Alexandria"}, {"formula": "MnS", "space_group": "F-43m", "share_of_atoms": 0.286, "formation_energy_eV_per_atom": -1.12, "structure_is_from": "the Materials Project"}, {"formula": "NpS3", "space_group": "P2_1/m", "share_of_atoms": 0.286, "formation_energy_eV_per_atom": -1.451, "structure_is_by_analogy": true}], "energy_above_that_mixture_meV_per_atom": 99}, "notes_on_the_results": {"notes": ["The states at the Fermi level are averaged over about 0.1 eV. Its bands overlap so little that this average may be what gives it most of them, so they and the Sommerfeld coefficient are only rough.", "Through its 8 S, Tl shares faces with 2 Np, edges with 4 Tl, 3 Mn and 2 Np, and corners with 2 Tl, 2 Mn and 4 Np. Through its 4 S, Mn shares edges with 3 Tl and 4 Np, and corners with 2 Tl. Through its 8 S, Np shares faces with 2 Tl, edges with 2 Tl, 4 Mn and 4 Np, and corners with 4 Tl and 2 Np.", "The formation energy is relative to hcp Tl, antiferromagnetic δ-Mn (lower in r²SCAN than its usual form), α-Np and orthorhombic S₈.", "The MnS in the mixture lies 45 meV per atom below its usual form, which is in space group Fm-3m (COD 9008675).", "The magnetic order is undecided, since the lowest states are too close to rank with confidence.", "It has no gap, as the valence and conduction bands overlap, by at least 0.15 eV. r²SCAN puts the filled 5f levels of neptunium too high and the empty ones too low, which can close a gap, and then makes its magnetic order unreliable.", "With spin–orbit coupling it has no gap, as the valence and conduction bands, of both spins together, overlap by at least 0.09 eV. Without it there is none, as they overlap by at least 0.15 eV. The two overlaps come from different k-points, so a change in them needn't all be the coupling's.", "Its bands, in r²SCAN, touch or overlap only slightly, and that functional can close a real gap."]}, "run_times": {"relaxation_and_ground_state": ["The learned potential PET-OMat, first guess at the structure, which DFT may not use (14 atoms): 12 s on 4 vCPUs (AMD EPYC).", "r²SCAN single point (14 atoms, 30 k-points, spin-polarised): 61 s on 4 vCPUs (Intel Xeon).", "r²SCAN single point, 26 runs (spin-polarised, light settings): from 36 s (14 atoms, 96 k-points) to 21 min (28 atoms, 56 k-points) on 16 vCPUs (Intel Xeon), summing to 95 min.", "r²SCAN relaxation, 6 runs (spin-polarised): from 2.8 min (14 atoms, 270 k-points, 2 steps) to 12 min (28 atoms, 60 k-points, 13 steps) on 16 vCPUs (Intel Xeon), summing to 42 min.", "r²SCAN single point with band energies, 3 runs (14 atoms, 280 k-points, spin-polarised): from 2.1 min (bands at 216 k-points) to 2.7 min (bands at 50 k-points) on 16 vCPUs (Intel Xeon), summing to 7.2 min.", "r²SCAN single point with density of states (14 atoms, 80 k-points, 640-point k-mesh for the density of states, spin-polarised): 62 s on 16 vCPUs (Intel Xeon).", "r²SCAN+SOC single point with density of states (14 atoms, 80 k-points, 640-point k-mesh for the density of states): 15 min on 16 vCPUs (Intel Xeon).", "r²SCAN+SOC single point with band energies (14 atoms, 80 k-points, bands at 21 k-points): 7.6 min on 16 vCPUs (Intel Xeon).", "Together these used 45 vCPU-hours."]}}